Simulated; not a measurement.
{"formula": "Bi(SO4)F", "space_group": "C2/m", "property": "band gap under pressure", "method": {"name": "r²SCAN, from cells of slightly less and more volume with the shape and atoms relaxed, at 0 K", "program": "dft", "known_error": "In our tests of r²SCAN on nine mostly stiff crystals without moments, the gap's dE/d ln V was on average 1.0 eV from the measured one and its dE/dP 7 meV per GPa, though a soft crystal's error per GPa can be many times that."}, "notes": ["The slopes leave out spin–orbit coupling, which can change them.", "The remaining notes are on the crystal's structure and ground state.", "With spin–orbit coupling a gap in r²SCAN is usually too narrow, so it needn't be nearer the real one than the gap without."], "caution": "Some of these results are doubtful; see the notes after them.", "structure": {"cell": {"a": 9.209, "b": 7.071, "c": 6.586, "beta": 106.52}, "sites": [["Bi", "4i", 0.2072, 0, 0.1424], ["S", "4i", 0.3479, 0, 0.7253], ["O", "4i", 0.2408, 0, 0.5124], ["O", "4i", 0.4957, 0, 0.2784], ["O", "8j", 0.1849, 0.3339, 0.1517], ["F", "4i", 0.0233, 0, 0.8226]], "relaxed_in": "r²SCAN", "starting_structure": "a calculated one from the Alexandria database"}, "values": {"gap_slope_with_pressure_meV_per_GPa": 60.2, "gap_slope_with_log_volume_eV": -4.0, "least_direct_gap_slope_with_log_volume_eV": null, "hydrostatic_bulk_modulus_GPa": 66.3}, "ground_state": {"method": "r²SCAN", "program": "dft", "energy_above_hull_meV_per_atom": 12, "band_gap_eV": 4.74, "band_gap_with_spin_orbit_eV": 3.84, "magnetic_order": "none"}, "notes_on_the_results": {"notes": ["With 2% less and more volume (steps of 0.02 in ln V), and the shape and atoms relaxed, the pressure changes by +1.39 and −1.26 GPa, which is a bulk modulus of 66.3 GPa. Each 1% of volume changes a by 0.49%, b by 0.23% and c by 0.31%, and the angles too.", "The r²SCAN gap changes by +76 meV when squeezed and by −84 meV when stretched, so dE/d ln V is −4.00 eV and dE/dP is 60.2 meV per GPa.", "The least direct gap changes by +66 meV when squeezed and by −74 meV when stretched. Those make no single slope. The squeezed side alone gives a dE/d ln V of −3.31 eV and the stretched side −3.72, and neither counts as a result.", "The remaining notes are on the crystal's structure and ground state.", "Another structure of this formula, one built by analogy with a form of YSO₄F, in space group Pnma, lies 9 meV per atom below the crystal.", "Without spin–orbit coupling, a wide gap in r²SCAN of an oxide of Bi is typically within about 10% of the measured edge of absorption."]}, "run_times": {"this_property": ["r²SCAN relaxation in a fixed cell, 9 runs (14 atoms, 192 k-points): from 12 s (4 steps) to 30 s (8 steps) on 16 vCPUs (AMD EPYC), summing to 2.9 min.", "r²SCAN single point with band energies, 2 runs (14 atoms, 48 k-points, bands at 64 k-points): 15 s each on 4 vCPUs (AMD EPYC).", "r²SCAN single point with band energies (14 atoms, 48 k-points, bands at 64 k-points): 8 s on 16 vCPUs (AMD EPYC).", "Together these used 51 vCPU-minutes."]}}